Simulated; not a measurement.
{"property": "core-level binding energies and their shifts (XPS)", "surface": "bare Cu(111)", "species": "AsH2(tBu) ((tert-butyl)arsine), adsorbed whole. Its As is bonded to 1 Cu of the surface.", "structure_from": "r²SCAN+rVV10 in our DFT code relaxed it, after a search with a learned potential. It's the lowest structure found in which the adsorbate stays whole, and its reactions, which may lead lower, weren't searched for. In that functional it lies at -1.24 eV from the clean slab and the free adsorbate.", "series": ["Core levels after adsorption of compounds of As on bare Cu(111), changing the ligands", "Core levels after adsorption of AsH2(tBu) on the metals, nitrides and oxides that meet in selective deposition, changing the surface"], "slab": "The slab was cut from the bulk crystal, with 4 atomic layers. The lowest 2 are held at the bulk's places. Here its cell has 64 Cu, As, 11 H and 4 C in all, on 0.88 nm², which makes 1.14 of the added species per nm².", "definition": "A binding energy is the energy that takes one electron out of that atom's core shell, with the other electrons relaxed and the nuclei held, as in the main line of an X-ray photoelectron spectrum (XPS). It counts from the Fermi level. For a shift from a gas, the clean face's work function is added. A shift is this line less the other, so that a positive one is a higher binding energy. Its initial-state part is the change in the depth of the shell's Kohn–Sham level without a hole, and its final-state part is the rest, which is negative where the hole is better screened. Satellites, multiplets and vibrations are left out.", "method": "Plane-wave PAW DFT in VASP 6.6.1, in r²SCAN, RPBE and PBEsol, all on that one structure, with a cutoff of 450 eV, real-space projectors, Gaussian smearing of 0.15 eV, a shifted 4×4 mesh, and the Coulomb kernel cut off across the vacuum. The PAW files are Cu, As_GW, H and C. Each energy is the difference of two self-consistent total energies, with and without the hole (ΔSCF). The hole is spherical and has no spin, and the rest of the core is frozen. The runs have no spin. The electron goes to the Fermi level. Our own classical correction, for a charge and its mirror image with the calculated dipole, takes out the repulsion of the hole's periodic images. Charges are Bader's, from critic2, and count the hole's own. They're only a rough guide to a shift, since a hole makes its atom's basin swell, and the border between two atoms of one element moves easily. So a species' gain of Bader electrons overstates what the hole draws from the slab, most of all where its atom is bonded to the surface. A bond here is a distance within about 0.4 Å of the sum of two covalent radii.", "scale": "The calculation gives only differences, so each functional is made to match one measured line of each element, which no shift depends on: As 3d5/2 at 41.7 eV from the Fermi level in arsenic (as given by the X-Ray Data Booklet); C 1s at 290.84 eV in CH4 gas (as given by Wang and Chong, 2025); Cu 2p3/2 at 932.7 eV from the Fermi level in copper (as given by the X-Ray Data Booklet).", "known_errors": "Our lab check was on faces of metals, clean and with atoms or small molecules. r²SCAN missed 19 measured shifts of the substrate's own top atoms by 0.07 eV on average, or 20% of their mean size (RPBE by 0.06 eV and PBEsol by 0.06 eV), and by 0.1 at most, and had the right sign in 15 of the 15 of 0.2 eV or more. It missed 34 binding energies by 0.20 eV on average, or 0.05% (RPBE by 0.26 eV and PBEsol by 0.27 eV), and by 0.7 at most. In a change of those from one species or surface to another it missed by 0.29 eV, or 23% of the changes' mean size. That met our own marks. It had no case like this one, with such a species on this sort of substrate, so these values' errors may be larger. The scale of As is set in a metallic crystal, and carries over to other materials less well. On such scales r²SCAN's binding energies of gases were off from measurements by -0.1 to +0.1 eV for Sn, -1.2 to -0.3 eV for Ti, -1.1 to -0.3 eV for Cr, +0.3 to +0.4 eV for Fe and +0.2 to +0.9 eV for Co (at most 0.3%), and no other element was tested. A distance between such a line and another element's has that error too, and shifts between like compounds should be surer. On the molecules by which we chose the PAW files, r²SCAN's shifts differed on average from those of all-electron PySCF, whose whole core relaxes, by 0.07 eV for As (3%; 3 molecules; 0.03 eV in the final-state part alone), 0.05 eV for C (1%; 10 molecules; 0.03 eV in the final-state part alone) and 0.09 eV for Cu (16%; 3 molecules; 0.10 eV in the final-state part alone). In tests on Al, Cu or Ru, a line moved by 0.02 eV on average and 0.07 at most with the holes twice as far apart, at the same coverage (6 holes, in PBEsol); by 0.01 eV on average and 0.02 at most with a finer k-mesh (6 holes, in PBEsol); by 0.04 eV on average and 0.14 at most with a cutoff of 600 eV and exact projectors (6 holes, in r²SCAN). At the top of a tall species the holes' distance moved one by 0.11 eV. No thicker slab of a metal was tested. No shift of a surface species from a free molecule was checked against measurements, and such a one also has the error of the face's vacuum level. The lines are for this coverage, and include the field of the species in the other cells. In three PBEsol tests outside metals, a quarter of the coverage moved a line by 0.14 to 0.37 eV, or 14 to 27% of the species' change to the vacuum level. A line also depends on its structure: bonds 0.02 Å shorter moved one molecule's Hf 4f by 0.22 eV.", "substrate": {"about": "Its own lines are of a hole in a supercell of 64 atoms of the bulk crystal, at the slab's calculated lattice. The scales' crystals have lattices of their own, so even a pure metal's line can differ a little from the one that sets its scale.", "binding_energy_eV": {"Cu 2p3/2": {"r²SCAN": 932.8, "RPBE": 932.81, "PBEsol": 932.81}}, "clean_face's_work_function_eV": {"r²SCAN": 4.85, "RPBE": 4.61, "PBEsol": 4.92}, "work_function_with_the_species_in_r²SCAN_eV": 3.59}, "lines": [{"line": "As 3d5/2", "atom": "As1", "which_is": "As in AsH2(tBu), bonded to 2 H and C, and to Cu of the surface", "atoms_like_it_with_itself": 1, "bond_lengths_ang": {"H": [1.51, 1.51], "C": [2.01], "surface Cu": [2.35]}, "height_over_the_clean_face's_outermost_heavy_atom_ang": 2.4, "binding_energy_eV": {"r²SCAN": 42.45, "RPBE": 42.45, "PBEsol": 42.34}, "shifts": [{"from": "free AsH2(tBu)'s As bonded to 2 H and C", "eV": {"r²SCAN": -0.62, "RPBE": -0.84, "PBEsol": -0.65}, "initial-state_part_in_r²SCAN_eV": 2.09, "final-state_part_in_r²SCAN_eV": -2.71}], "in_r²SCAN": {"bader_charge_without_and_with_the_hole_e": [0.73, 0.43], "species'_gain_of_bader_electrons_with_the_hole": 0.69, "correction_for_the_hole's_images_already_included_eV": -0.03}}, {"line": "C 1s", "atom": "C2", "which_is": "C in AsH2(tBu), bonded to 3 C and As", "atoms_like_it_with_itself": 1, "bond_lengths_ang": {"C": [1.52, 1.52, 1.52], "As": [2.01]}, "height_over_the_clean_face's_outermost_heavy_atom_ang": 3.7, "doubt": "With a hole in every cell the work function is under 2 eV, so the species probably draws too many electrons. In one such test, putting the holes twice as far apart cut those by 30%, and the line by 0.11 eV.", "binding_energy_eV": {"r²SCAN": 285.14, "RPBE": 285.13, "PBEsol": 285.2}, "shifts": [{"from": "free AsH2(tBu)'s C bonded to 3 C and As", "eV": {"r²SCAN": -0.62, "RPBE": -0.82, "PBEsol": -0.66}, "initial-state_part_in_r²SCAN_eV": 1.51, "final-state_part_in_r²SCAN_eV": -2.13}], "in_r²SCAN": {"bader_charge_without_and_with_the_hole_e": [-0.18, -1.06], "species'_gain_of_bader_electrons_with_the_hole": 0.59, "correction_for_the_hole's_images_already_included_eV": -0.11}}, {"line": "C 1s", "atom": "C3", "which_is": "C in AsH2(tBu), bonded to 3 H and C", "atoms_like_it_with_itself": 3, "bond_lengths_ang": {"H": [1.09, 1.09, 1.1], "C": [1.52]}, "height_over_the_clean_face's_outermost_heavy_atom_ang": 3.5, "doubt": "With a hole in every cell the work function is under 2 eV, so the species probably draws too many electrons. In one such test, putting the holes twice as far apart cut those by 30%, and the line by 0.11 eV.", "binding_energy_eV": {"r²SCAN": 284.9, "RPBE": 284.92, "PBEsol": 284.81}, "shifts": [{"from": "free AsH2(tBu)'s C bonded to 3 H and C", "eV": {"r²SCAN": -0.73, "RPBE": -0.91, "PBEsol": -0.77}, "initial-state_part_in_r²SCAN_eV": 1.19, "final-state_part_in_r²SCAN_eV": -1.92}], "in_r²SCAN": {"bader_charge_without_and_with_the_hole_e": [-0.03, -1.13], "species'_gain_of_bader_electrons_with_the_hole": 0.44, "range_of_the_like_atoms'_initial-state_shifts_from_this_one_eV": [0.0, 0.19], "correction_for_the_hole's_images_already_included_eV": -0.13}}, {"line": "Cu 2p3/2", "atom": "Cu4", "which_is": "surface Cu bonded to 9 Cu, and to As of the species", "atoms_like_it_with_itself": 1, "bond_lengths_ang": {"Cu": "2.54 to 2.56", "species As": [2.35]}, "height_over_the_clean_face's_outermost_heavy_atom_ang": 0.1, "binding_energy_eV": {"r²SCAN": 933.02, "RPBE": 933.02, "PBEsol": 933.02}, "shifts": [{"from": "the substrate's own line", "eV": {"r²SCAN": 0.22, "RPBE": 0.21, "PBEsol": 0.21}, "initial-state_part_in_r²SCAN_eV": 0.33, "final-state_part_in_r²SCAN_eV": -0.11}], "in_r²SCAN": {"bader_charge_without_and_with_the_hole_e": [0.0, 0.51], "correction_for_the_hole's_images_already_included_eV": 0.0}}], "agreement_of_the_functionals": {"shifts_whose_sign_they_agree_on": 4, "shifts_whose_sign_they_disagree_on": 0, "their_mean_span": "0.15 eV, or 28% of the shifts' mean size"}, "clean_face's_top_atoms'_binding_energies_in_r²SCAN_eV": ["Cu bonded to 9 Cu, 0.0 Å deep: 932.48", "Cu bonded to 12 Cu, 2.0 Å deep: 932.77"], "structure": {"about": "In Å, with z along the outward normal. The atoms with lines are numbered, and the rest of the species and the slab's nearest atoms follow.", "cell_ang": [[10.07, 0.0, 0.0], [-5.035, 8.721, 0.0], [0.0, 0.0, 22.0]], "atoms": ["As1 0.00 0.00 0.00", "C2 -1.26 -0.84 1.32", "C3 -2.65 -0.26 1.07", "Cu4 -0.27 -0.19 -2.32", "H 0.05 1.39 0.59", "H 1.31 -0.48 0.59", "C -1.24 -2.34 1.08", "C -0.77 -0.50 2.72", "H -2.67 0.82 1.20", "H -3.36 -0.70 1.78", "H -3.00 -0.50 0.06", "H -0.25 -2.77 1.21", "H -1.92 -2.84 1.79", "H -1.59 -2.60 0.07", "H -0.75 0.57 2.90", "H -1.44 -0.96 3.46", "H 0.24 -0.89 2.90", "Cu -1.54 -2.38 -2.42", "Cu -2.81 -0.19 -2.42", "Cu -1.51 0.53 -4.42", "Cu 1.00 2.02 -2.42", "Cu 2.27 -0.19 -2.42", "Cu -1.54 2.02 -2.42", "Cu 1.00 -2.38 -2.42", "Cu -0.26 -1.63 -4.42", "Cu 0.99 0.53 -4.43", "Cu -4.05 -2.37 -2.41", "Cu 2.25 4.18 -2.40", "Cu 4.76 -0.18 -2.41", "Cu -0.27 -4.55 -2.41", "Cu -0.26 2.71 -4.44", "Cu -2.78 -1.64 -4.44"]}, "run_times": ["the ground state of a slab in VASP, in PBEsol and then RPBE and then r²SCAN (80 atoms): 1,714 s on 16 vCPUs (AMD EPYC).", "a core hole of a slab in VASP, in PBEsol and then RPBE and then r²SCAN, 4 runs (80 atoms): 1,600 to 2,391 s each on 16 vCPUs (AMD EPYC, Intel Xeon)."]}